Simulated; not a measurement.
{"formula": "La2NpPuN6", "space_group": "P2_1/c", "property": "altermagnetism and spin splitting", "method": {"name": "r²SCAN", "program": "dft", "known_error": "Its classing of a given order agreed with a second analysis for all 137 antiferromagnets in our tests, and r²SCAN overstated the largest splitting by 40% in the one metal that we set against photoemission (Yang et al., arXiv:2405.12575)."}, "notes": ["These values belong to the calculated collinear order, which may well not be the real one, and another order would have others.", "The remaining notes are on the crystal's structure and ground state.", "A partly filled 5f shell has several states in r²SCAN, and a calculation can end in one that is up to 0.1 eV per atom above the lowest, with another gap and another ranking of the magnetic orders.", "The moments on neptunium and plutonium are the spins alone, without the orbital moment, which opposes the spin and is usually as large or larger. The real moments on neptunium and plutonium, and their order, may be quite different, or they may vanish.", "r²SCAN puts the filled 5f levels of neptunium and plutonium too high and the empty ones too low, so the real gap may be much wider than r²SCAN's.", "The ground state's two gaps alone don't show whether spin–orbit coupling has inverted the bands.", "With spin–orbit coupling a gap in r²SCAN is usually too narrow, unless the bands are inverted, so it needn't be nearer the real one than the gap without.", "r²SCAN can choose the wrong magnetic order, or give one to a crystal that really has none."], "caution": "The crystal's structure or ground state is in some doubt; see the notes after the results.", "structure": {"cell": {"a": 5.876, "b": 6.05, "c": 10.206, "beta": 123.99}, "sites": [["La", "4e", 0.2612, 0.0462, 0.7556], ["Np", "2a", 0, 0, 0], ["Pu", "2d", 0.5, 0, 0.5], ["N", "4e", 0.1407, 0.0263, 0.2338], ["N", "4e", 0.2889, 0.6847, 0.0482], ["N", "4e", 0.3245, 0.1946, 0.0425]], "relaxed_in": "r²SCAN", "starting_structure": "a calculated one from the Alexandria database"}, "values": {"is_altermagnet": true, "largest_spin_moment_within_a_sphere_μB": 1.92, "wave_type": "d", "mean_splitting_in_the_top_1_eV_of_filled_states_eV": 0.025, "mean_splitting_in_the_bottom_1_eV_of_empty_states_eV": 0.043, "largest_splitting_in_those_filled_states_eV": 0.193, "is_clearly_below_other_sorts_of_order": false, "best_other_order_less_best_altermagnet_meV_per_magnetic_atom": 0.2}, "ground_state": {"method": "r²SCAN", "program": "dft", "energy_above_hull_meV_per_atom": 13, "magnetic_order": "antiferromagnetic", "kind_of_order_is_decided_in_this_method": false}, "notes_on_the_results": {"notes": ["In the calculated order, spins are opposed in 2/3 of the Np–Pu pairs at 4.22 Å and in none of the Np–Np pairs at 5.88 Å. The real crystal's pattern can be another.", "It is an altermagnet, of d-wave type. No translation or inversion takes one spin's atoms to the other's, but a twofold screw rotation does. So the two spins' bands are split, with a sign that changes across two surfaces through Γ. Of the orders that were searched, the best that isn't an altermagnet lies within 1 meV per Np or Pu atom of it, which is too close to rank. An order that alternates from cell to cell is no altermagnet. For each of the 7 distinct ways to double the cell, the one that is most like this order was also run, with no atom moved from this order's own relaxed structure. The lowest of those, which alternates across the (001) planes, lies within 1 meV per Np or Pu atom of it, which is too close to rank. The energy that is given for the best other order counts the lowest of the doubled cells too.", "The splittings leave out spin–orbit coupling, and are between each band and the same band of the other spin at its k-point. A mean splitting is over a mesh of 251 k-points that is skewed to keep off the planes where symmetry allows no splitting. The largest splitting found in the top 1 eV of the filled states is 0.19 eV, between −1.15 and −0.96 eV from the valence top, at a point near k = (0.33, 0.14, 0). Bands are paired in order of energy, which understates a splitting where they cross. Here k is in the reciprocal axes of the conventional cell.", "The remaining notes are on the crystal's structure and ground state.", "The magnetic order is undecided, since the lowest states are too close to rank with confidence.", "The gap depends on the order: in r²SCAN and on the same k-points, another state, with a net moment of 1.0 μB per formula unit, has a gap that is 0.18 eV narrower."]}, "run_times": {"this_property": ["r²SCAN single point with band energies (20 atoms, 126 k-points, bands at 125 k-points, spin-polarised): 4.7 min on 16 vCPUs (Intel Xeon).", "r²SCAN single point, 8 runs (spin-polarised): from 60 s (20 atoms, 64 k-points) to 7.2 min (40 atoms, 32 k-points) on 16 vCPUs, summing to 36 min.", "Together these used 11 vCPU-hours."]}}